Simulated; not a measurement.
{"formula": "AgSe", "space_group": "P-1", "property": "Bader charges", "method": {"name": "r²SCAN, with Bader's analysis of the density", "program": "our DFT code", "known_error": "In our tests on over 100 crystals, our DFT code's and VASP's mean charges of an element differed by 0.01 e in the median, and by about 0.3 e at most, in perchlorates, where our DFT code's match a calculation with all the electrons."}, "notes": ["A Bader charge is not an oxidation state: in a salt it's usually smaller, and in an alloy it also counts how the atoms share the space.", "Our own script averages the atoms' charges, and gives any maximum of the density on a bond between two like atoms of a non-metal or metalloid to those atoms.", "The remaining notes are on the crystal's structure and ground state.", "r²SCAN puts Cu's and Ag's filled d levels too high, so such a compound's gap is typically 0.6 to 1.1 eV too narrow, and can close."], "caution": "The crystal's structure or ground state is in some doubt; see the notes after the results.", "structure": {"cell": {"a": 4.363, "b": 5.879, "c": 7.733, "alpha": 98.41, "beta": 88.75, "gamma": 107.86}, "sites": [["Ag", "2i", 0.0339, 0.244, 0.4564], ["Ag", "2i", 0.1813, 0.8921, 0.1848], ["Se", "2i", 0.2824, 0.763, 0.8189], ["Se", "2i", 0.3792, 0.3736, 0.7356]], "relaxed_in": "r²SCAN", "starting_structure": "a calculated one from the Alexandria database"}, "values": {"mean_charges_e": {"Ag": 0.29, "Se": -0.29}, "mean_basin_volumes_Å3": {"Ag": 20.7, "Se": 26.0}}, "ground_state": {"method": "r²SCAN", "program": "our DFT code", "energy_above_hull_meV_per_atom": 51, "magnetic_order": "none"}, "notes_on_the_results": {"notes": ["The remaining notes are on the crystal's structure and ground state.", "Another structure of this formula, one built by analogy with a form of AgTe, in space group Pnma, lies 17 meV per atom below the crystal."]}, "run_times": {"this_property": ["Our DFT code, r²SCAN single point with Bader charges (8 atoms, 224 k-points): 17 s on 16 vCPUs (Intel Xeon)."]}}